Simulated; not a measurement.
{"what": "The passage of one Ag atom through monolayer 1T-ZrS₂ with no defect.", "series": ["Metals through monolayer 1T-ZrS₂ with no defect (the metal changes)", "Ag through openings in monolayer 1T-ZrS₂ (the opening changes)", "Ag through sheets with no defect (the sheet changes)"], "method": "Plane-wave PAW DFT in our DFT code, with a smooth cutoff about 420 eV, Gaussian smearing of 0.01 eV, a dipole correction and a search for lower electronic states at each minimum and top. Structures, and every value that names no other method, are from r²SCAN+rVV10 on Γ alone, at its own lattice constant. The values of HSE06+rVV10, rev-vdW-DF2, RPBE are single points at those structures, and not their own minima or saddles. HSE06's rVV10 has our DFT code's own fitted damping. RPBE has no dispersion. Each value under energies includes the change that r²SCAN+rVV10 gave on a Γ-centred 3×3 k-mesh. The periodic cell is neutral, with one guest, and the sheet free-standing, with no substrate, metal film or field. Energies are static, with no zero-point or thermal terms, and with collinear spin and no spin–orbit coupling.", "search": "The learned potential PET-MAD-S 1.6 proposed the structures: it dropped the atom on up to ten spots of each face (or of one, where they're alike) and put it at 16 random places in the sheet, all within 2.4 Å of the cell's middle, and relaxed 11 ways through, of which 1 had its minima relaxed in DFT. The minima and tops given here were then relaxed in r²SCAN+rVV10, with every atom free and the cell fixed, the tops by a climbing elastic band. The atom was also dropped on any of the usual sites that those lacked in r²SCAN+rVV10 itself. The path is the lowest over all those hops, which may be joined through copies by symmetry. Hops that looked far lower than the highest weren't climbed. No path was tried on which the atom stays behind in place of one of the sheet's, so a lower route may exist. The landings and the path were chosen on the coarser k-mesh. In choosing the deepest minimum, one more within 0.15 eV of the lowest was also compared on the finer one.", "lab_check": "The barriers are unchecked, as we found no measured one for a metal's passage through a known opening. Against related measurements, mostly on supported sheets or bulk crystals, r²SCAN+rVV10 missed two of our marks. Taking a top under the free atom's energy plus 0.3 eV as passable, it gave 4 of 5 reported outcomes (3 of them inferred with DFT's help), but not the only one that was blocked, Au at bilayer silica. For K on graphene it gave a binding 46% (0.46 eV) stronger, and a height just over 7% lower, than those on graphite, against marks of 25% and 7%. It met our marks on 6 bond lengths in graphene's holes (1.2% off on average; 4 are EXAFS fits of N-doped carbon powders) and on adatoms' sites and magnetism (5 of 6 right, but not Co's site).", "known_errors": "The search can miss a lower path or minimum. A second one, with other random starts and twice the effort, moved 5 of 58 random cases' barriers by over 0.1 eV: one down by 0.4 eV (53%), and four up by 8 to 14%. Another learned potential led DFT to a barrier over 0.1 eV lower in 2 of 27 (by 4 to 5%), and to such a deeper minimum in 1 of 28 (by 7% of its binding). Cells about twice as large moved 10 barriers by 0.05 eV on average (1.5% of their mean, but 45% of the smallest), and their binding energies by up to 7%, though the cases that depend most on the k-mesh weren't among them. In 4 cases VASP, on the same structures, differed by up to 0.02 eV in the barrier (at most 8%) and up to 0.13 eV in the binding energy (29% of that one).", "definitions": "A minimum counts if the guest has pulled none of the sheet's atoms from its place, or else only where no other was found. A landing is the lowest such one that an atom dropped from that side relaxed into, which can lie within the sheet, or at which the proposed paths stopped at over 1.9 Å from the middle on that side, if the way from there has the same top. A barrier is the path's top over that landing, so it leaves out the energy to get away again afterwards. The binding energy is the free atom's and the empty sheet's, less that of the deepest minimum that counts, which needn't lie on the path. A height is over the sheet's middle plane, as that lies about the atom. The solid metal is fcc Ag.", "doubts": ["Some of these results are doubtful; see the notes after them."], "empty_sheet": {"cell": "Zr16S32", "unstrained_lattice_constant_A": 3.678, "faces_are_alike": true, "widest_straight_channel_radius_to_the_nuclei_A": 1.21, "cell_moment_muB": {"r²SCAN+rVV10": 0.0, "HSE06+rVV10": 0.0, "rev-vdW-DF2": 0.0, "RPBE": 0.0}, "highest_filled_and_lowest_empty_level_from_the_upper_vacuum_eV": {"r²SCAN+rVV10": [-6.78, -5.27], "HSE06+rVV10": [-7.12, -5.12]}}, "free_atom_moment_muB": {"r²SCAN+rVV10": 1.0, "HSE06+rVV10": 1.0, "rev-vdW-DF2": 1.0, "RPBE": 1.0}, "energies": {"barrier_from_above_eV": {"r²SCAN+rVV10": 2.95, "HSE06+rVV10": 2.99, "rev-vdW-DF2": 2.68, "RPBE": 2.8}, "binding_energy_eV": {"r²SCAN+rVV10": 1.73, "HSE06+rVV10": 1.56, "rev-vdW-DF2": 1.49, "RPBE": 0.87}, "top_over_the_free_atom_eV": {"r²SCAN+rVV10": 1.23, "HSE06+rVV10": 1.43, "rev-vdW-DF2": 1.19, "RPBE": 1.93}, "deepest_minimum_over_the_solid_metal_eV": {"r²SCAN+rVV10": 1.44}, "top_over_the_solid_metal_eV": {"r²SCAN+rVV10": 4.39}}, "agreement": {"barrier_from_above": "The 4 functionals span 0.31 eV (11% of r²SCAN+rVV10's value), and agree on the sign.", "binding_energy": "The 4 functionals span 0.86 eV (50% of r²SCAN+rVV10's value), and agree on the sign.", "top_over_the_free_atom": "The 4 functionals span 0.74 eV (60% of r²SCAN+rVV10's value), and agree on the sign."}, "rates": {"about": "log₁₀ of the passages a second of an atom at the upper landing, by Arrhenius's law with an assumed, and not calculated, attempt frequency of 10¹³ per second. It leaves out getting away on the far side, and the atom's leaving by easier ways.", "at_100_C": {"r²SCAN+rVV10": -26.8, "HSE06+rVV10": -27.4, "rev-vdW-DF2": -23.2, "RPBE": -24.8, "spread_in_decades": 4.2}, "at_400_C": {"r²SCAN+rVV10": -9.1, "HSE06+rVV10": -9.4, "rev-vdW-DF2": -7.1, "RPBE": -8.0, "spread_in_decades": 2.3}}, "landing_from_above": {"height_A": 2.56, "nearest_neighbours_A": {"S": [2.48, 2.48, 2.48], "Zr": [3.38, 3.38, 3.38]}, "guest_hirshfeld_moment_muB": 0.01, "guest_bader_charge_e": 0.51, "largest_move_of_a_sheet_atom_A": 0.1, "cell_moment_muB": {"r²SCAN+rVV10": 1.0, "HSE06+rVV10": 1.0, "rev-vdW-DF2": 1.0, "RPBE": 1.0}, "about_the_moments": "On the finer k-mesh r²SCAN+rVV10 gives the cell 0.33 μB, so these moments, and the splitting of any levels, come partly from the coarser one.", "highest_filled_and_lowest_empty_level_from_the_upper_vacuum_eV": {"r²SCAN+rVV10": [-5.01, -4.92], "HSE06+rVV10": [-5.03, -4.77]}}, "top_of_the_path": {"height_A": 0.02, "nearest_neighbours_A": {"S": [2.41, 2.43], "Zr": [2.64, 2.66, 3.06, 3.18]}, "guest_hirshfeld_moment_muB": 0.01, "guest_bader_charge_e": 0.21, "sheet_bonds_opened": ["S–Zr from 2.57 to 4.30 Å", "S–Zr from 2.57 to 4.43 Å"], "largest_move_of_a_sheet_atom_A": 1.16, "cell_moment_muB": {"r²SCAN+rVV10": 1.0, "HSE06+rVV10": 1.0, "rev-vdW-DF2": 1.0, "RPBE": 1.0}, "highest_filled_and_lowest_empty_level_from_the_upper_vacuum_eV": {"r²SCAN+rVV10": [-5.46, -5.25], "HSE06+rVV10": [-5.64, -5.1]}, "energy_of_bending_the_sheet_alone_eV": 3.24}, "path": {"about": "From above to below, in r²SCAN+rVV10, without the finer mesh. Energies count from the landing from above, and the images' include the smearing's entropy.", "steps": [{"minimum_eV": 0.0, "height_A": 2.56, "nearest_neighbours_A": {"S": [2.48, 2.48, 2.48], "Zr": [3.38, 3.38, 3.38]}}, {"hop": "climbed", "top_eV": 2.68, "images_height_A": [2.56, 2.96, 2.08, 1.24, 0.02, -1.27, -2.1, -2.95, -2.56], "images_eV": [0.0, 0.08, 0.67, 1.83, 2.68, 1.84, 0.64, 0.07, 0.0], "images_cell_moment_muB": [1.0, 1.0, 1.0, 1.0, 1.0, 1.0, 1.0, 1.0, 1.0]}, {"minimum_eV": 0.0, "height_A": -2.56, "nearest_neighbours_A": {"S": [2.48, 2.48, 2.48], "Zr": [3.38, 3.38, 3.38]}}]}, "structures": {"about": "Cartesian positions in Å, from r²SCAN+rVV10, of the guest and of 24 of the sheet's atoms about its way.", "cell": [[14.714, 0.0, 0.0], [-7.357, 12.742, 0.0], [0.0, 0.0, 17.0]], "empty": ["Zr -0.92 1.59 0.00", "S 0.92 0.53 1.44", "S -0.92 -0.53 -1.44", "S -0.92 3.72 1.44", "S -2.76 2.65 -1.44", "Zr 0.92 -1.59 0.00", "S 2.76 -2.65 1.44", "S 0.92 -3.72 -1.44", "Zr 2.76 1.59 0.00", "S 4.60 0.53 1.44", "S 2.76 -0.53 -1.44", "Zr 0.92 4.78 0.00", "S 2.76 3.72 1.44", "S 0.92 2.65 -1.44", "Zr 4.60 -1.59 0.00", "S 4.60 2.65 -1.44", "S -4.60 -2.65 1.44", "Zr -4.60 1.59 0.00", "S -2.76 0.53 1.44", "S -4.60 -0.53 -1.44", "Zr -0.92 -4.78 0.00", "Zr -2.76 -1.59 0.00", "S -0.92 -2.65 1.44", "S -2.76 -3.72 -1.44"], "landing_from_above": ["Ag -0.92 -0.53 2.60", "Zr -0.92 1.63 0.00", "S 1.00 0.58 1.48", "S -0.92 -0.53 -1.39", "S -0.92 3.71 1.47", "S -2.75 2.65 -1.44", "Zr 0.95 -1.61 0.00", "S 2.76 -2.65 1.47", "S 0.92 -3.70 -1.44", "Zr 2.80 1.62 -0.05", "S 4.59 0.54 1.43", "S 2.75 -0.54 -1.44", "Zr 0.92 4.79 0.00", "S 2.76 3.71 1.43", "S 0.91 2.65 -1.44", "Zr 4.61 -1.59 0.00", "S 4.61 2.66 -1.46", "S -4.60 -2.65 1.47", "Zr -4.65 1.62 -0.06", "S -2.84 0.58 1.48", "S -4.59 -0.54 -1.44", "Zr -0.92 -4.83 -0.05", "Zr -2.79 -1.61 0.00", "S -0.92 -2.75 1.48", "S -2.76 -3.70 -1.44"], "top_of_the_path": ["Ag 0.09 0.00 0.03", "Zr -1.09 2.21 0.92", "S 0.87 0.98 2.09", "S -0.85 -0.92 -2.02", "S -0.97 4.32 1.99", "S -2.56 2.70 -1.07", "Zr 1.08 -2.24 -0.95", "S 2.56 -2.72 1.06", "S 0.97 -4.34 -2.02", "Zr 2.63 1.66 0.44", "S 4.60 0.42 1.54", "S 2.72 -0.33 -1.39", "Zr 0.95 4.98 0.22", "S 2.80 3.88 1.68", "S 0.69 2.69 -0.90", "Zr 4.54 -1.59 -0.05", "S 4.46 2.60 -1.24", "S -4.46 -2.61 1.25", "Zr -4.55 1.58 0.05", "S -2.74 0.33 1.43", "S -4.59 -0.43 -1.53", "Zr -0.96 -4.98 -0.24", "Zr -2.61 -1.62 -0.38", "S -0.67 -2.70 0.90", "S -2.80 -3.85 -1.67"]}, "notes_on_the_results": {"doubts": ["The finer k-mesh moved r²SCAN+rVV10's barrier from 2.68 to 2.95 eV, so it probably depends on the cell's size too. On that mesh the guest leaves a band partly filled, which at this coverage costs an energy that a lone atom wouldn't pay."]}, "run_times": ["relaxation with r²SCAN+rVV10 in our DFT code (3 atoms): 7 s on 8 vCPUs (AMD EPYC).", "starting structures, relaxed by the learned potential PET-MAD-S 1.6 (48 atoms): 31 s on 4 vCPUs (AMD EPYC).", "r²SCAN+rVV10 relaxations in our DFT code, with searches for lower electronic states, 6 runs (48 to 49 atoms): 28 to 139 s each on 16 vCPUs (AMD EPYC).", "a search for resting places and paths, by the learned potential PET-MAD-S 1.6 (49 atoms): 398 s on 8 vCPUs (Intel Xeon).", "r²SCAN+rVV10 climbing elastic band in our DFT code, with a search for lower electronic states at its top (49 atoms): 670 s on 16 vCPUs (AMD EPYC).", "single points in our DFT code, with searches for lower electronic states, by r²SCAN+rVV10, rev-vdW-DF2, RPBE, 5 runs (1 to 49 atoms): 34 to 488 s each on 16 vCPUs (AMD EPYC, AMD EPYC 9755).", "HSE06+rVV10 single point in our DFT code, started from r²SCAN+rVV10's, with searches for lower electronic states, 4 runs (1 to 49 atoms): 17 to 31 s each on one H200.", "single points in our DFT code, with searches for lower electronic states, by r²SCAN+rVV10 (48 atoms): 33 s on 16 vCPUs (AMD EPYC).", "r²SCAN+rVV10 relaxation of the solid metal in our DFT code (1 atoms): 7 s on 8 vCPUs (AMD EPYC)."]}